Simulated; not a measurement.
{"formula": "BaGa2Ge2", "space_group": "P-3m1", "property": "optical response and colour of a metal", "method": {"name": "r²SCAN", "program": "dft", "known_error": "In our tests on 21 metals, its reflectance near 633 nm missed the measured one by 4 percentage points in the median, but by 19 to 28 in copper, TiN and AuAl₂, and in an earlier test by 38 in VN."}, "notes": ["The spectrum is that of independent particles, without local fields or spin–orbit coupling. The free electrons' damping isn't calculated, but taken as 0.1 eV. The transitions between bands are smeared by 0.1 eV, and their lifetimes, which would smooth peaks and dips, are left out.", "A reflectance is a flat surface's at normal incidence, and the colour is that of its mirror reflection in daylight. They and ε are means over polarisations. The film is free-standing and has that mean ε, and the sunlight is AM1.5G. The sphere is far smaller than the wavelength, and a value for a range is a mean over photon energy. The dip is the lowest clear local minimum from 390 to 750 nm, and its place is only rough.", "The lowest plasmon is taken as the first energy at which ε₁ rises through zero with an ε₂ under 2, or under 5 if that zero is sharp. The strongest peak of energy loss can lie far higher. Over 8 eV ε₁ often grazes zero, so the plasmon can be many eV wide, and another zero could have counted. Its energy hasn't been tested against measurement."], "caution": "The crystal's structure or ground state is in some doubt; see the notes after the results.", "structure": {"cell": {"a": 4.307, "c": 7.74}, "sites": [["Ba", "1a", 0, 0, 0], ["Ga", "2d", "1/3", "2/3", 0.3683], ["Ge", "2d", "1/3", "2/3", 0.7143]], "relaxed_in": "r²SCAN", "starting_structure": "a guess, made by putting other elements into a known structure and scaling its cell"}, "values": {"unscreened_plasma_energy_of_free_electrons_eV": 2.39, "least_unscreened_plasma_energy_over_polarisations_eV": 1.77, "polarisation_of_plasmon_and_onset": "across c", "lowest_plasmon_eV": 12.37, "interband_onset_eV": null, "reflectance_percent": {"450 nm": 53, "550 nm": 44, "633 nm": 42, "650 nm": 42}, "permittivity_at_633_nm": {"ε1": 11, "ε2": 13}, "dip_in_reflectance": {"wavelength_nm": 620, "reflectance_percent": 42}, "interband_ε2": {"0.5 eV": 8.5, "0.75 eV": 5.5, "1 eV": 12, "1.25 eV": 21, "1.5 eV": 17, "2 eV": 12, "3 eV": 20, "5 eV": 8.6}, "colour_CIELAB": {"L*": 73, "a*": -1, "b*": -8, "C*": 8}, "sunlight_absorbed_by_an_opaque_piece_percent": 54, "daylight_through_a_10_nm_film_percent": 26, "width_of_hyperbolic_range_eV": 0.0, "absorption_of_a_small_sphere_in_water_um2_per_um3": {"400 to 700 nm": 8.9, "700 to 1350 nm": 4.0}, "mean_interband_ε2_from_800_to_2500_nm": 13}, "ground_state": {"method": "r²SCAN", "program": "dft", "energy_above_hull_meV_per_atom": 93, "magnetic_order": "none"}, "notes_on_the_results": {"notes": ["The free electrons' plasma energy is 2.39 eV (2.6 across c and 1.8 along c). The plasmon is given for light polarised across c, where the crystal conducts best. That polarisation's ε₁ first rises through zero at 0.65 eV, but with an ε₂ of 9.1 that is too damped to count as a plasmon. The lowest zero that is sharp, or has little loss, is the plasmon at 12.37 eV.", "Up to 8 eV, the mean ε₂ of the transitions between bands has local peaks of 21 at 1.3 eV and 26 at 2.6 eV. For light polarised across c, the ε₂ of the transitions between bands is already over 1 at 0.3 eV, the lowest energy that is looked at, so no onset is given. A clear window, in which it stays under 1 just above the plasmon, is looked for only where the plasmon lies under 5 eV.", "At 633 nm, depending on the polarisation, it reflects 42% across c and 40% along c, a contrast of 2 points.", "Between 0.5 and 5 eV, a small sphere of it in water absorbs with its most prominent peak at 0.64 eV, where its cross-section for each volume is 4.7 μm² per μm³ and ε is −0.97 + 9.5i for the polarisation that absorbs most. By 5 eV that cross-section has risen further, to 61. The sphere's plasmon needs ε₁ near −3.5 and a small ε₂.", "From 2.89 eV to 4.04 eV, ε₁ is negative for one polarisation and positive for another, and that is the widest of several such stretches. But to count as hyperbolic it has to be larger in size than ε₂ in both, and no such range is 0.05 eV wide. Within that stretch it comes nearest at 3.89 eV, where ε is −5.1 + 16i across c and 6.3 + 19i along c.", "The remaining notes are on the crystal's structure and ground state.", "The crystal lies 93 meV per atom above another structure of this formula, one built by analogy with a form of BaAl₂Ge₂, in space group Pnma."]}, "run_times": {"this_property": ["r²SCAN single point with independent-particle optics (5 atoms, 576 k-points, 73 bands, k·p interpolation between the k-points): 25 s on 4 vCPUs (AMD EPYC)."]}}